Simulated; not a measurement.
{"formula": "YRh3C", "space_group": "Pm-3m", "property": "relaxed structure and formation energy", "method": {"name": "r²SCAN", "program": "dft", "known_error": "On alloys and other crystals with few anions or none in our tests, it missed measured formation enthalpies by 0.05 eV per atom and volumes by 1.5% on average."}, "notes": ["A learned potential took the relaxation's first steps, and DFT finished it. No distortion of lower symmetry was looked for, except any that an order of spins or orbitals brings, so the crystal may be unstable against one.", "The hull is built from a list of measured and predicted phases of these elements, in the same method. Most of those were relaxed by a learned potential and then loosely by DFT, which in a few left the potential's cell as it was.", "In our tests the cohesive energies of 22 transition metals missed by 0.4 eV per atom on average, and a compound carries its elements' errors in proportion.", "The states at the Fermi level are averaged over about 0.1 eV.", "Our list of phases has no other structure of this formula, so none was compared."], "structure": {"cell": {"a": 4.151}, "sites": [["Y", "1a", 0, 0, 0], ["Rh", "3c", 0, 0.5, 0.5], ["C", "1b", 0.5, 0.5, 0.5]], "relaxed_in": "r²SCAN", "before_relaxation": {"source": "a calculated one from the Materials Project", "space_group": "Pm-3m", "cell": {"a": 4.154}, "sites": [["Y", "1a", 0, 0, 0], ["Rh", "3c", 0, 0.5, 0.5], ["C", "1b", 0.5, 0.5, 0.5]]}}, "values": {"formation_energy_eV_per_atom": -0.546, "energy_above_hull_meV_per_atom": 8, "cohesive_energy_eV_per_atom": 6.16, "band_gap_eV": 0.0, "states_at_fermi_level_per_eV_per_atom": 0.09, "unenhanced_sommerfeld_coefficient_mJ_per_K2_per_mol_of_atoms": 0.22, "density_g_per_cm3": 9.51, "volume_Å3_per_atom": 14.3, "magnetic_order": "none", "dimensions_of_bonding": 3, "is_polar": false, "nearest_neighbours_Å": {"Rh–C": 2.08, "Y–Rh": 2.93}, "neighbours": {"Y": "12 Rh at 2.93 Å [cuboctahedron]", "Rh": "2 C at 2.08 Å (180° apart), 4 Y at 2.93 Å and 8 Rh at 2.93 Å", "C": "6 Rh at 2.08 Å [CRh₆ octahedron]"}, "lowest_mixture_of_other_formulas": [{"formula": "Y2Rh6C", "space_group": "Fm-3m", "share_of_atoms": 0.9, "formation_energy_eV_per_atom": -0.615, "structure_is_from": "Alexandria"}, {"formula": "C", "share_of_atoms": 0.1}], "energy_above_that_mixture_meV_per_atom": 8}, "notes_on_the_results": {"notes": ["The formation energy is relative to hcp Y (ferromagnetic in r²SCAN, unlike the real metal; the moments lower it by about 40 meV per atom), fcc Rh and graphite.", "The relaxed crystal is itself among the listed phases, one from the Materials Project, and the Materials Project or the COD lists a sample in its space group.", "No lower state came from starting with parallel spins.", "Its electrons could fill whole bands, but these overlap the next by at least 1.26 eV."]}, "run_times": {"relaxation_and_ground_state": ["r²SCAN single point, 5 runs (5 atoms): from 1 s (500 k-points, light settings) to 5 s (500 k-points, spin-polarised, light settings) on 4 vCPUs (AMD EPYC), summing to 15 s.", "r²SCAN relaxation (5 atoms, 9×9×9 k-mesh, 4 steps): 6 s on 4 vCPUs (AMD EPYC).", "r²SCAN single point with band energies (5 atoms, 686 k-points, bands at 118 k-points): 3 s on 4 vCPUs (AMD EPYC).", "Together these used 96 vCPU-seconds."]}}